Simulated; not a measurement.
{"formula": "BaSc2Pt2", "space_group": "I4/mmm", "property": "relaxed structure and formation energy", "method": {"name": "r²SCAN", "program": "dft", "known_error": "On alloys and other crystals with few anions or none in our tests, it missed measured formation enthalpies by 0.05 eV per atom and volumes by 1.5% on average. Its competing phases and elements may have used any of our builds. Put on one zero, their energies agreed within 0.13 meV per atom in nine of ten, but about one magnetic run in fifty ended in another state."}, "notes": ["A learned potential took the relaxation's first steps, and DFT finished it. No distortion of lower symmetry was looked for, except any that an order of spins or orbitals brings, so the crystal may be unstable against one.", "The values with spin–orbit coupling rest on a further run, with no atom moved. All the others leave it out.", "The hull is built from a list of measured and predicted phases of these elements, in the same method. Most of those were relaxed by a learned potential and then loosely by DFT, which in a few left the potential's cell as it was.", "In our tests the cohesive energies of 22 transition metals missed by 0.4 eV per atom on average, and a compound carries its elements' errors in proportion.", "The states at the Fermi level are averaged over about 0.1 eV.", "The formation energy is relative to bcc Ba, hcp Sc (ferromagnetic in r²SCAN, unlike the real metal; the moments lower that metal by about 40 meV per Sc atom) and fcc Pt.", "Our list of phases has no other structure of this formula, so none was compared."], "caution": "Some of these results are doubtful; see the notes after them.", "structure": {"cell": {"a": 4.538, "c": 11.851}, "sites": [["Ba", "2a", 0, 0, 0], ["Sc", "4d", 0, 0.5, 0.25], ["Pt", "4e", 0, 0, 0.3778]], "relaxed_in": "r²SCAN", "before_relaxation": {"source": "a calculated one from the Alexandria database", "space_group": "I4/mmm", "cell": {"a": 4.556, "c": 11.956}, "sites": [["Ba", "2a", 0, 0, 0], ["Sc", "4d", 0, 0.5, 0.25], ["Pt", "4e", 0, 0, 0.3771]]}}, "values": {"formation_energy_eV_per_atom": -1.011, "energy_above_hull_meV_per_atom": 57, "cohesive_energy_eV_per_atom": 5.3, "band_gap_eV": 0.0, "states_at_fermi_level_per_eV_per_atom": 0.72, "unenhanced_sommerfeld_coefficient_mJ_per_K2_per_mol_of_atoms": 1.7, "density_g_per_cm3": 8.4, "volume_Å3_per_atom": 24.4, "magnetic_order": "none", "formation_energy_with_spin_orbit_eV_per_atom": -1.002, "band_gap_with_spin_orbit_eV": 0.0, "states_at_fermi_level_with_spin_orbit_per_eV_per_atom": 0.54, "dimensions_of_bonding": 3, "is_polar": false, "nearest_neighbours_Å": {"Sc–Pt": 2.73, "Ba–Pt": 3.52}, "neighbours": {"Ba": "8 Pt at 3.52 Å and 8 Sc at 3.73 Å", "Sc": "4 Pt at 2.73 Å, 4 Sc at 3.21 Å and 4 Ba at 3.73 Å [distorted cuboctahedron]", "Pt": "4 Sc at 2.73 Å, 1 Pt at 2.90 Å and 4 Ba at 3.52 Å"}, "lowest_mixture_of_other_formulas": [{"formula": "ScPt", "space_group": "Cmcm", "share_of_atoms": 0.4, "formation_energy_eV_per_atom": -1.32, "structure_is_from": "OQMD"}, {"formula": "Sc3Pt2", "space_group": "P-3m1", "share_of_atoms": 0.333, "formation_energy_eV_per_atom": -1.157, "structure_is_from": "OQMD"}, {"formula": "Ba3Pt", "space_group": "R-3", "share_of_atoms": 0.267, "formation_energy_eV_per_atom": -0.579, "structure_is_from": "our own calculations"}], "energy_above_that_mixture_meV_per_atom": 57}, "notes_on_the_results": {"notes": ["The ScPt in the mixture lies 15 meV per atom below a measured form, which is in space group Pm-3m (COD 1523662).", "No lower state came from starting with parallel or opposed spins.", "Spin–orbit coupling's change in the states at the Fermi level is so large that it may come from a sharp peak in the density of states, and is then unreliable."]}, "run_times": {"relaxation_and_ground_state": ["The learned potential PET-MAD, first guess at the structure, which DFT may not use (5 atoms): 10 s on 4 vCPUs (Intel Xeon).", "r²SCAN single point, 16 runs: from 6 s (5 atoms, 256 k-points, light settings) to 24 s (10 atoms, 128 k-points, spin-polarised, light settings) on 4 vCPUs (AMD EPYC), summing to 3.4 min.", "r²SCAN relaxation (5 atoms, 400 k-points, 6 steps): 16 s on 4 vCPUs (AMD EPYC).", "r²SCAN single point with band energies (5 atoms, 400 k-points, bands at 153 k-points): 12 s on 4 vCPUs (AMD EPYC).", "r²SCAN single point with density of states (5 atoms, 147 k-points, 1,176-point k-mesh for the density of states): 14 s on 4 vCPUs (AMD EPYC).", "r²SCAN+SOC single point with density of states (5 atoms, 147 k-points, 1,176-point k-mesh for the density of states): 10 s on 16 vCPUs (AMD EPYC).", "Together these used 20 vCPU-minutes."]}}